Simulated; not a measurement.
{"formula": "EuPtCd", "space_group": "Pnma", "property": "Mössbauer parameters", "of": {"nucleus": "151Eu"}, "method": {"name": "r²SCAN", "program": "dft", "known_error": "In our tests its isomer shifts missed 26 measured ones by 1.3 mm/s on average, of a range of 14."}, "notes": ["The parameters are for atoms at rest. Velocities are for the γ ray of 21.54 keV. The coupling is eQVzz, for the ground level's tabulated quadrupole moment Q of +903 mb (Stone, IAEA, INDC(NDS)-0833, 2021).", "The isomer shift is against EuF₃, from the density at the nucleus by a straight line that is fitted to the measured shifts of 26 sites. It spreads the shifts of Eu(II) about half as widely again as they are measured. For Eu(III) it has held only in oxides and a fluoride. Beside Cl and Br, r²SCAN left that ion partly divalent, and its shift 4 mm/s too low. We haven't compared this nucleus's calculated couplings with measured ones.", "Spin–orbit coupling is left out, which can move the gradients at and beside Eu and Pt. In our tests it moved some heavy elements' by next to nothing, and Bi's in Bi₂Se₃ by over half.", "The gradients are those of the magnetic state, whose order, uneven filling of the orbitals or slight distortion can give a site a gradient or an asymmetry that the structure's symmetry forbids.", "In a metal, Eu that is really trivalent or of intermediate valence can come out too nearly divalent, with a shift that is several mm/s too low.", "The remaining notes are on the crystal's structure and ground state.", "r²SCAN puts Eu's filled 4f levels too high, which narrows the gap of a compound of divalent Eu or closes it, and its volume can be 5% too small.", "r²SCAN can choose the wrong magnetic order in a metal."], "caution": "The crystal's structure or ground state is in some doubt; see the notes after the results.", "structure": {"cell": {"a": 7.369, "b": 4.33, "c": 8.67}, "sites": [["Eu", "4c", 0.0384, 0.25, 0.1791], ["Pt", "4c", 0.2561, 0.25, 0.8714], ["Cd", "4c", 0.1382, 0.25, 0.5619]], "relaxed_in": "r²SCAN", "starting_structure": "a calculated one from the Materials Project"}, "values": {"sites": {"Eu": {"isomer_shift_mm_per_s": -6.1, "quadrupole_coupling_mm_per_s": 8.11, "Vzz_1e21_V_per_m2": 6.45, "asymmetry": 0.26, "Vzz_axis": "at 88° to its shortest bond (to Pt)"}}}, "ground_state": {"method": "r²SCAN", "program": "dft", "energy_above_hull_meV_per_atom": 0, "magnetic_order": "ferromagnetic", "kind_of_order_is_decided_in_this_method": false}, "notes_on_the_results": {"notes": ["No hyperfine field is given, since in our tests at Eu and Gd its contact part was 3 to 8 times the whole measured field.", "The remaining notes are on the crystal's structure and ground state.", "Learned potentials relaxed some other structures of this formula and put them higher, and DFT didn't calculate them, so one may still be lower.", "The magnetic order is undecided, since the lowest states are too close to rank with confidence.", "Spin–orbit coupling takes the ground state's density of states at the Fermi level from 0.58 to 0.85 per eV per atom. So large a change may come from a sharp peak, and is then unreliable."]}, "run_times": {"this_property": ["r²SCAN single point with electric field gradients, 2 runs (12 atoms, spin-polarised): 73 s (320 k-points) and 1.7 min (672 k-points) on 16 vCPUs."]}}